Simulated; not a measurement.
{"film": "hydrogenated amorphous silicon carbonitride (SiCN:H) with 39% H", "guest": "Na", "method": "Plane-wave PAW DFT in our DFT code, at Γ, in fixed periodic cells with one added atom of the guest. Many starts were proposed by a learned potential, and r²SCAN found every structure here, with a cutoff of 330 eV, coarse grids and a held total spin. Energies are single points at those structures, with a free spin and the program's search for lower electronic states, in r²SCAN, r²SCAN+rVV10 and PBEsol at 570 eV, and in HSE06 and DD-PBE0 at 510 eV. (The cutoffs are smooth, and the program's warnings quote their upper ends, 10% higher.) Another method may prefer another site, spin or path than r²SCAN's. DD-PBE0 is PBE0 with 1/ε∞ of exact exchange, here 0.3. A full shell with a wide gap was tested for a magnetic state only in r²SCAN. There is no spin–orbit coupling, and no thermal or zero-point term. A cell's highest filled and lowest empty Kohn–Sham levels are given where they lie at the guest, shifted for its images, which can put them outside the gap.", "cells": "The film is modelled by 5 periodic cells, with no surface, which were chosen from 12 for a low energy and a wide gap. Each was built from chosen groups, with no dangling bond, by Wooten, Winer and Weaire's bond switching on our own rough springs, at a chosen 1.9 g/cm³, so its chemistry is assumed, and a deposited film has more defects. The learned potential PET-MAD-S 1.6 then relaxed each, with or without a brief anneal, and kept whichever of 50 or more local disturbances lowered it, and r²SCAN+rVV10 relaxed it to zero stress. This record uses 4 of them.", "check_against_measurements": "We found no measured energy of solution or charge level to check these against. Ten ions' bonds in silica, two silicate glasses and As₂Se₃ were a mean of 3.7% from those in X-ray absorption, and mostly too long, which missed our mark of 3%. The measured ions have compensating charges nearby, which these lack, and six are in a glass of another composition.", "known_errors": "Cells scatter by a median 0.14 eV, and in 10 trials another seed's first search moved the stablest energy by a mean of 0.15 eV (each about 6% of a typical one), and at worst by 0.65 eV. In cells four times as large, 9 energies at charge +1 moved by a mean of 0.02 eV (about 1%), 16 at +2 by 0.10 eV (2%), and 10 at higher charges by 0.25 eV (5%), and at worst by 0.53 eV. About a tenth of charged sites have a potential that is centred away from the guest, and can be further off. VASP's r²SCAN, at the same structures, differed from 21 energies of solution by a mean of 0.04 eV (1.5%). A search twice as hard found a site over 0.1 eV lower for 16 of 81 charges, and ended that much higher for 3. Real films have rarer and deeper sites, and other defects, than a few small cells do, and their density may differ.", "film_alone": {"atoms_in_a_cell": {"Si": 36, "N": 22, "C": 28, "H": 54}, "density_g_per_cm3": 1.89, "r²SCAN_permittivity_at_Γ_as_a_median_of_three_cells": {"static": 4.92, "optical": 3.31}, "gap_at_Γ_eV": {"r²SCAN": 4.04, "r²SCAN+rVV10": 3.95, "PBEsol": 3.52, "HSE06": 4.76, "DD-PBE0": 5.89}}, "definitions": "An energy of solution is that of moving one atom from its own crystal (bcc Na, relaxed in each semilocal method on a dense mesh), or from the vacuum, to the lowest site found in a cell. Any electrons go to or from the middle of that method's gap. A real contact sets another Fermi level, and each eV higher adds the charge × 1 eV, so a negative energy needn't mean that the metal dissolves. A charge is the whole cell's, and needn't be the guest's oxidation state. Its images are corrected by Kumagai and Oba's scheme. Charges from 0 to +1 were tried. A learned potential relaxed over 100 starts in a cell, in its voids and its bonds, and at each charge r²SCAN relaxed the lowest few and some others. The guest replaces no atom, so a slow reaction with the film could end lower. A charge has values only if r²SCAN leaves no loose electron, hole or spin in the film in at least half of the cells, though the film's own bonds may take up or give a pair of electrons. A level under 0 or over the gap lies in a band. Two of the film's atoms count as bonded up to 0.33 Å over their covalent radii's sum, unless both are Si, Ge, B or P and they share two or more N, O or C neighbours. A bond is listed as broken or made only if their distance also changes by over 0.5 Å, and a metal's contacts with metals, Si or Ge aren't listed.", "stablest_charge_at_mid-gap": {"r²SCAN": "+1", "r²SCAN+rVV10": "+1", "PBEsol": "+1", "HSE06": "+1", "DD-PBE0": "+1"}, "its_mean_energy_of_solution_eV": {"from_its_crystal": {"r²SCAN": -0.36, "r²SCAN+rVV10": -0.48, "PBEsol": -0.32}, "from_the_free_atom": {"r²SCAN": -1.43, "r²SCAN+rVV10": -1.61, "PBEsol": -1.48, "HSE06": -1.43, "DD-PBE0": -1.48}}, "references'_moments_μB": {"the_free_atom": 1.0}, "mean_charge_levels_over_the_valence_edge_eV": {"r²SCAN": {"+1/0": 2.85}, "r²SCAN+rVV10": {"+1/0": 2.8}, "PBEsol": {"+1/0": 2.71}, "HSE06": {"+1/0": 3.5}, "DD-PBE0": {"+1/0": 4.12}}, "methods_agree_on": {"the_stablest_charge": true, "the_sign_from_its_crystal": true, "the_sign_from_the_free_atom": true}, "by_charge": {"0": {"mean_from_its_crystal_eV": {"r²SCAN": 0.47, "r²SCAN+rVV10": 0.34, "PBEsol": 0.62}, "mean_from_the_free_atom_eV": {"r²SCAN": -0.6, "r²SCAN+rVV10": -0.79, "PBEsol": -0.53, "HSE06": -0.31, "DD-PBE0": -0.31}, "r²SCAN_lowest_sites": {"cell 1": {"from_its_crystal_eV": 0.83, "film's_bonds_changed": "none", "neighbours_Å": "H 2.46, N 2.56", "guest's_Bader_charge_e": 0.39, "cell's_moment_μB": 1.0, "guest's_Hirshfeld_moment_μB": 0.42, "atoms_within_3.6_Å_of_the_guest_xyz": "H 1.54 1.90 0.29; N -1.74 1.87 -0.12; H -2.27 1.17 -0.62; H 1.48 0.71 2.29; H -2.50 -1.13 0.64; H -1.98 -1.15 -1.97; H 0.24 1.85 2.84; H 0.46 -2.32 2.52; Si -1.12 3.16 -1.21"}, "cell 2": {"from_its_crystal_eV": 0.64, "film's_bonds_changed": {"broken": {"Si–C": 1}}, "neighbours_Å": "H 2.33, C 2.42, N 2.47, H 2.55, N 2.61", "guest's_Bader_charge_e": 0.86, "cell's_moment_μB": 1.0, "atoms_within_3.6_Å_of_the_guest_xyz": "H 1.61 0.63 1.57; C -0.99 0.33 -2.18; N 1.28 -2.11 -0.02; H 1.58 1.97 0.36; N -0.05 -1.41 2.20; C 2.21 1.33 1.00; H -0.86 1.39 -2.36; H -2.92 -0.58 0.25; Si 1.48 -2.06 1.72; Si -0.02 -3.05 -0.80; N -1.42 -2.83 0.18; Si -0.13 -0.84 -3.22; N 3.05 -0.48 -1.30; Si -1.35 -2.59 1.86; Si -2.74 -0.20 -2.13"}, "cell 3": {"from_its_crystal_eV": 0.75, "film's_bonds_changed": "none", "neighbours_Å": "H 2.40, N 2.44, N 2.46, N 2.78", "guest's_Bader_charge_e": 0.89, "cell's_moment_μB": 1.0, "atoms_within_3.6_Å_of_the_guest_xyz": "H 1.67 -1.38 1.04; N 1.22 0.63 2.02; N 0.28 -2.25 -0.96; H 2.49 0.75 -0.27; N -0.41 -1.91 1.98; H -1.37 2.47 0.27; H 0.32 0.12 -2.86; Si 1.15 -1.13 2.45; H 1.26 -2.45 -1.12; Si -0.28 -2.97 0.58; H 0.81 1.33 2.63; Si 2.66 1.14 1.17; H -1.79 0.71 2.50; Si -0.79 -2.00 -2.35; N -2.21 -1.83 -1.40; H 0.19 3.27 0.00; H -3.12 0.53 -0.97; C -0.61 -0.35 -3.24; H -2.79 -1.03 -1.60; H -3.25 0.02 1.12; H 2.95 -1.87 -0.31; C -0.89 3.42 -0.01"}, "cell 4": {"from_its_crystal_eV": -0.33, "film's_bonds_changed": {"broken": {"Si–C": 1}}, "neighbours_Å": "N 2.49, H 2.50, N 2.50, N 2.71", "guest's_Bader_charge_e": 0.9, "cell's_moment_μB": 1.0, "atoms_within_3.6_Å_of_the_guest_xyz": "N -0.10 1.23 -2.17; H 1.58 -1.13 1.57; N -0.39 -2.39 -0.65; N -2.22 -0.43 -1.50; H -1.68 1.74 1.42; H 0.15 -1.04 2.67; H -2.42 -1.10 1.26; Si -2.11 -2.08 -0.92; H -2.91 0.17 -1.09; C 1.17 -1.42 2.54; Si -1.28 0.14 -2.87; H 2.38 -0.75 -2.07; Si 0.41 -2.34 -2.21; N -0.45 3.23 -0.25; H 0.46 1.29 2.97; Si -0.72 2.89 1.47; Si -1.06 2.66 -1.79; H 2.46 1.35 -1.96; C -2.65 -2.12 0.91; C 2.22 -1.82 -2.04; H 1.67 2.26 2.16; C 0.68 2.31 2.63"}}}, "+1": {"mean_from_its_crystal_eV": {"r²SCAN": -0.36, "r²SCAN+rVV10": -0.48, "PBEsol": -0.32}, "mean_from_the_free_atom_eV": {"r²SCAN": -1.43, "r²SCAN+rVV10": -1.61, "PBEsol": -1.48, "HSE06": -1.43, "DD-PBE0": -1.48}, "r²SCAN_lowest_sites": {"cell 1": {"from_its_crystal_eV": -0.44, "charge_correction_in_that_eV": 0.32, "film's_bonds_changed": "none", "neighbours_Å": "N 2.47, N 2.50, N 2.53", "guest's_Bader_charge_e": 0.89, "cell's_moment_μB": 0, "atoms_within_3.6_Å_of_the_guest_xyz": "N 1.97 -1.46 0.24; N -1.26 -2.14 -0.25; N 1.09 -0.46 -2.23; H -1.77 -0.41 1.88; H 0.58 2.19 1.31; H -2.03 1.82 -0.08; H 2.65 -0.72 0.42; H -1.87 -2.12 0.57; Si 1.87 -1.89 -1.46; H -1.64 0.65 -2.49; H -0.97 2.92 -0.97; C -1.64 2.86 -0.11; H 1.65 2.75 -1.18; Si -0.62 3.09 1.45; Si -2.27 -2.20 -1.70; Si -0.12 -0.89 -3.48"}, "cell 2": {"from_its_crystal_eV": -0.17, "charge_correction_in_that_eV": 0.36, "film's_bonds_changed": "none", "neighbours_Å": "H 2.25, H 2.37, N 2.39, H 2.45, N 2.60", "guest's_Bader_charge_e": 0.9, "cell's_moment_μB": 0, "atoms_within_3.6_Å_of_the_guest_xyz": "H -1.40 0.23 1.75; H -1.47 0.61 -1.76; N 1.28 1.92 -0.62; H 2.08 -0.93 0.90; N -0.52 2.24 1.22; C -2.28 1.08 -1.19; H -2.84 0.30 -0.66; H 2.23 1.69 -0.90; H 2.27 -0.43 -1.84; Si -1.74 2.50 -0.05; H -0.51 -0.39 -3.02; Si 1.15 2.75 0.97; H 3.22 0.14 0.07; H -0.91 2.25 2.15; C 3.06 -0.45 0.97; H 0.82 -0.07 3.25; Si -2.51 -0.38 2.49; Si 0.68 2.90 -1.97"}, "cell 3": {"from_its_crystal_eV": -0.27, "charge_correction_in_that_eV": 0.37, "film's_bonds_changed": "none", "neighbours_Å": "H 2.35, N 2.37, N 2.52", "guest's_Bader_charge_e": 0.9, "cell's_moment_μB": 0, "atoms_within_3.6_Å_of_the_guest_xyz": "H 1.63 1.36 1.03; N 1.76 -1.18 -1.05; N -1.12 -0.74 2.14; H -1.99 -0.43 1.70; H -0.04 2.72 -0.54; H 2.06 -0.60 1.81; N 1.84 1.33 -1.93; H -0.88 2.07 -1.97; Si 1.80 -0.24 -2.50; H -1.22 -2.78 0.63; C 2.17 2.24 0.68; C -0.58 2.98 -1.45; H -0.32 2.24 2.54; C 2.73 -1.40 1.49; H 1.47 3.04 0.51; Si -1.11 -2.50 2.09; Si 3.33 -1.03 -0.21"}, "cell 4": {"from_its_crystal_eV": -0.56, "charge_correction_in_that_eV": 0.34, "film's_bonds_changed": "none", "neighbours_Å": "N 2.40, N 2.68, N 2.70, N 2.93", "guest's_Bader_charge_e": 0.9, "cell's_moment_μB": 0, "atoms_within_3.6_Å_of_the_guest_xyz": "N -2.35 -0.40 -0.22; N -0.94 -2.36 0.87; H 0.05 1.88 1.91; H 2.03 -1.75 0.22; N -0.64 2.01 -1.68; H 1.79 -1.17 1.85; N 0.17 -0.50 2.88; H -1.61 2.48 1.06; H -0.40 -3.10 0.42; H 0.14 2.66 -1.69; Si -2.97 0.69 0.94; Si -0.60 1.05 2.99; H -1.36 -1.32 -2.63; C 2.43 -1.79 1.24; Si -2.48 -2.13 0.09; N -2.40 2.24 0.48; Si -0.46 -2.13 2.53; H 1.59 0.15 -2.96; H 2.47 -1.63 -1.64; Si -0.69 1.07 -3.16; H 1.09 -0.48 3.29; C -1.81 -0.39 -2.98; Si -3.08 0.10 -1.74"}}}}, "doubts": ["Some of these results are doubtful; see the notes after them."], "notes_on_the_results": {"doubts": ["At charge 0 in cell 3, in r²SCAN, r²SCAN+rVV10, PBEsol and HSE06, an electron lies in the film, away from the guest.", "At charge 0 in cell 3, in DD-PBE0, much of the spin lies in the film, away from the guest.", "At charge 0 in cell 4, in r²SCAN, r²SCAN+rVV10, PBEsol, HSE06 and DD-PBE0, much of the spin lies in the film, away from the guest.", "At charge 0 in cell 4, the film ends 0.07 eV lower in r²SCAN once the guest is taken out again, and that gain isn't counted.", "At charge +1 in cell 4, the film ends 0.07 eV lower in r²SCAN once the guest is taken out again, and that gain isn't counted."]}, "run_times": ["the guest's starting places, by geometry alone, 4 runs: 12 to 13 s each on 4 vCPUs (AMD EPYC).", "relaxations with a learned potential, and not DFT, 16 runs (141 atoms): 6 to 38 s each on one shared H100.", "relaxations at each charge, in r²SCAN at the searches' cutoff, in our DFT code, 4 runs (141 atoms): 377 to 654 s each on 8 vCPUs (AMD EPYC).", "single points in r²SCAN, then r²SCAN+rVV10, then PBEsol, with the search for lower states, in our DFT code, 12 runs (140 to 141 atoms): 51 to 239 s each on 8 vCPUs (AMD EPYC, Intel Xeon).", "single points in HSE06, then DD-PBE0, with the search for lower states, in our DFT code, 12 runs (140 to 141 atoms): 12 to 32 s each on one H200.", "relaxations of the film with the guest taken out, in r²SCAN at the searches' cutoff, in our DFT code, 4 runs (140 atoms): 113 to 221 s each on 4 vCPUs (AMD EPYC).", "single points in r²SCAN, with the search for lower states, in our DFT code, 2 runs (140 atoms): 33 to 75 s each on 8 vCPUs (AMD EPYC).", "relaxations at each charge, in r²SCAN at the searches' cutoff, in our DFT code (141 atoms): 91 s on 4 vCPUs (AMD EPYC).", "the free atom in r²SCAN, in our DFT code (1 atoms): 24 s on 8 vCPUs (AMD EPYC).", "the free atom in r²SCAN+rVV10, in our DFT code (1 atoms): 30 s on 8 vCPUs (AMD EPYC).", "the free atom in PBEsol, in our DFT code (1 atoms): 10 s on 8 vCPUs (AMD EPYC).", "the free atom in HSE06, in our DFT code (1 atoms): 23 s on 8 vCPUs (AMD EPYC).", "the free atom in DD-PBE0, in our DFT code (1 atoms): 21 s on 8 vCPUs (AMD EPYC).", "the guest's own crystal, relaxed in r²SCAN, in our DFT code (1 atoms): 10 s on 8 vCPUs (AMD EPYC).", "the guest's own crystal, relaxed in r²SCAN+rVV10, in our DFT code (1 atoms): 10 s on 8 vCPUs (AMD EPYC).", "the guest's own crystal, relaxed in PBEsol, in our DFT code (1 atoms): 8 s on 8 vCPUs (AMD EPYC)."]}